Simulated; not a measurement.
{"formula": "LaSb", "space_group": "Fm-3m", "property": "the band gap in the modified Becke–Johnson potential, a semilocal stand-in for a hybrid", "method": {"name": "the mBJ potential, starting from the crystal as relaxed in r²SCAN+rVV10", "program": "VASP 6.6.1", "run_in": "mBJ", "in_general": "Tran and Blaha's potential (2009) is made for gaps. It is self-consistent on the ground state's structure and magnetic order, without spin–orbit coupling. In our tests against measured gaps, it erred by 0.2 eV without bias for 29 common s–p semiconductors, where r²SCAN was 0.55 too low. mBJ averaged 0.7 too low for wide-gap insulators, 0.4 for empty d shells and 1.3 for copper(I). Open d shells can be far off. VASP gives the potential and its levels, and our own scripts find the band edges.", "caveats": ["The authors of mBJ fitted its two parameters to the measured band gaps of 23 solids, and this crystal may have been among them."]}, "values": {"band_gap_in_mBJ_in_eV": 0.09, "excess_of_the_least_direct_gap_over_the_band_gap_in_mBJ_in_eV": 0.39}, "structure": {"cell": {"a": 6.532}, "sites": [["La", "4a", 0, 0, 0], ["Sb", "4b", 0.5, 0.5, 0.5]], "relaxed_in": "r²SCAN+rVV10", "starting_structure": "a measured one from the Crystallography Open Database"}, "notes_on_the_results": {"notes": ["Band gap in mBJ, by VASP, on the structure that r²SCAN+rVV10 gave: 0.09 eV, indirect, from Γ to X. The least direct gap is 0.48 eV, at X.", "The potential's strength c, which follows from the cell's mean of |∇ρ|/ρ, is 1.15. Becke and Johnson's own potential has c = 1.", "Band gap in r²SCAN+rVV10 itself, by our DFT code in the ground state: none, as the valence and conduction bands overlap, by at least 0.21 eV. The valence bands' top is at Γ, and the conduction bands' bottom at X."]}, "run_times": {"this_calculation": ["VASP, mBJ ground state and band-edge search (2 atoms, 7×7×7 k-mesh): 82 s on 16 vCPUs (AMD EPYC)."]}}